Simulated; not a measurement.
{"formula": "SrGaTaO5", "space_group": "C2/c", "property": "electronic permittivity and Born charges", "method": {"name": "HSE06 perturbation theory, with the ions held, on the structure from r²SCAN", "program": "dft", "known_error": "In our tests of HSE06 on 19 crystals without moments, the electronic permittivity was typically 2% from the measured one, and at worst 35% too low."}, "notes": ["The indices and the reflectance, at normal incidence, hold well below the gap and above the vibrations, and the polarisability is by Clausius and Mossotti's relation. A single permittivity is a mean over directions, and the single index and the reflectance follow from the mean electronic permittivity. The principal indices are listed lowest first, and the birefringence is their spread.", "Tensors have x along a and y in the plane of a and b, and a Born tensor is that of the atom at its site's listed position, with a row for each direction of the field. An element's sites are numbered in the structure's order.", "The structure's stability wasn't tested in HSE06.", "The values leave out spin–orbit coupling.", "The remaining notes are on the crystal's structure and ground state.", "In a wide-gap oxide of Ti, V, Nb, Ta, Mo or W, the gap in r²SCAN is typically 0 to 15% below the measured edge of absorption, by our tests."], "structure": {"cell": {"a": 6.912, "b": 9.239, "c": 7.482, "beta": 113.98}, "sites": [["Sr", "4e", 0, 0.3301, 0.25], ["Ga", "4e", 0, 0.6864, 0.25], ["Ta", "4a", 0, 0, 0], ["O", "4e", 0, 0.062, 0.25], ["O", "8f", 0.0961, 0.2008, 0.5999], ["O", "8f", 0.2003, 0.4402, 0.9129]], "relaxed_in": "r²SCAN", "starting_structure": "a calculated one from the Alexandria database"}, "values": {"electronic_permittivity": 3.66, "refractive_index": 1.91, "principal_refractive_indices": [1.892, 1.904, 1.941], "birefringence": 0.048, "reflectance_below_the_gap": 0.098, "electronic_polarisability_Å3_per_formula_unit": 12.2, "electronic_permittivity_tensor": [[3.58, 0, 0], [0, 3.63, 0], [0, 0, 3.77]], "born_charges_e": [{"site": "Sr", "mean": 2.5, "tensor": [[2.55, 0, 0.25], [0, 2.66, 0], [0.28, 0, 2.28]]}, {"site": "Ga", "mean": 3.14, "tensor": [[2.97, 0, 0.57], [0, 3.49, 0], [-0.1, 0, 2.96]]}, {"site": "Ta", "mean": 6.85, "tensor": [[6.63, 0.16, -0.8], [0.53, 6.08, 0.02], [-0.08, 0.55, 7.83]]}, {"site": "O1", "mean": -2.92, "tensor": [[-1.89, 0, 1.72], [0, -1.78, 0], [1.69, 0, -5.08]]}, {"site": "O2", "mean": -2.33, "tensor": [[-1.8, 0.1, 0.09], [-0.04, -3.13, -0.73], [0.05, -0.82, -2.05]]}, {"site": "O3", "mean": -2.45, "tensor": [[-3.32, -0.73, -0.96], [-0.87, -2.1, -0.37], [-0.95, -0.39, -1.94]]}]}, "ground_state": {"method": "r²SCAN", "program": "dft", "energy_above_hull_meV_per_atom": 0, "magnetic_order": "none"}, "run_times": {"this_property": ["HSE06 single point (16 atoms, 16 k-points): 14 s on 16 vCPUs (AMD EPYC).", "HSE06 DFPT permittivity and Born charges with their ground state (16 atoms, 16 k-points, further k-points of its own for the field's response): 59 s on 16 vCPUs (AMD EPYC).", "Together these used 19 vCPU-minutes."]}}